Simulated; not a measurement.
{"film": "amorphous In–Ga–Zn oxide (In:Ga:Zn = 1:1:2)", "defect": "one F in place of an O", "method": "Plane-wave PAW DFT in our DFT code, at the one k-point (¼, ¼, ¼) and at the film's own fixed lattice. r²SCAN found the structures, with the middle of a smooth cutoff at 330 eV in the searches and then at 540 eV. HSE06, DD-PBE0 and HISS are single points at those structures, at 510 eV. DD-PBE0 has 1/ε∞ = 0.28 of exact exchange, by the film's calculated ε∞, and HISS is a double range-separated hybrid. An even number of electrons was relaxed without spin, and then tested for a lower magnetic state in r²SCAN, but not in the hybrids. \"HSE06, relaxed\" is no single point, but has each structure converged again in HSE06. At each charge DFT relaxed starting structures about the site. Where a first round of those gave a form of the wanted sort, with an even number of electrons, a learned potential proposed more. The lowest form of that sort was taken, which needn't be the lowest in the cell. Where hops were searched, it then settled, step by step, into any lower minimum that it reaches with its charge kept, either over less than 0.2 eV or, if that minimum is no hop away, by a way no higher than its lowest hop. The film wasn't annealed about it. At +1 it's the ion F⁻ at the chosen O's site, or within 2.5 Å of it. At −1, r²SCAN searched for a form that traps two further electrons on metals, of which one lies within 4.2 Å of that site or of the ion. Where there is none, or the level (+1/−1) lies over the conduction edge, it's a shallow donor as far as this search shows, and any such trap is at most metastable. Its starts had the ion at or beside its site, so that form and level are for an ion that has had no time to diffuse away. Parting into a neutral vacancy and a distant ion is often lower, and is estimated apart, where both were calculated. That adds the vacancy's formation energy to that of the added ion that is its cell's lowest in r²SCAN, with no interaction or barrier. Charge 0 wasn't searched, since all three traps of one electron that we tested gave it to the band in a larger cell. A formation energy has the Fermi level at the same method's conduction edge, counts F from ½F₂ and O from ½O₂ at rest, and has Kumagai and Oba's correction for a charge's images. A level (q/q′) is the Fermi level at which those charges' lowest forms tie. Unless they say otherwise, levels are counted from the same method's conduction edge in the perfect cell, with its atoms at rest, so a positive one is in the band. The valence edge is that cell's highest filled level, and a level under it means that the holes would rather be in the band. Two charges' forms may lie at different places, and what is calculated from both then includes the energy of that move. A site that has no such form, as one that traps nothing, has no value. Two sites that lead to one form count once. Each quantity is over the sites that have it in all the methods shown, if there are at least four, and a method that lacks over a fifth of its sites isn't shown. Any groups are by the metals about the defect's anion, or for a level or a filling about the O that was taken out.", "film's_making": "The film is modelled by 8 cubic, periodic and stoichiometric cells of 162 atoms, with no surface and no hydrogen of their own. A learned potential cooled each from a melt, at 30 K/ps from 1,900 to 700 K, at no pressure. Most compositions were cooled more slowly, but those like this one then tend to crystallise. r²SCAN relaxed the cells to zero pressure, though a cube keeps a shear stress of about 1 GPa, and aged them: it put a vacancy (neutral, and +2) or a proton at each O, or a hydride beside each metal atom, relaxed, undid that and relaxed again, and kept any form that was over 0.04 eV lower with no O–O or metal–metal bond. A wider search can still find lower ones. A sputtered or ALD film isn't made so, and its structure may differ.", "known_errors": {"levels": "At 30 sites of ten such defects in three compositions, r²SCAN's search was repeated with up to twice the starts and other random shakes. Of their 55 forms, 51 kept their energy within 0.05 eV. The other four differed by 0.3 to 0.5 eV (20 to 35% of r²SCAN's mean gap), two each way, so a search can miss a lower form. The two that fell were among the five traps beside F or Cl, so the level (+1/−1) may well be too high, there by 0.15 eV. In cells four times as large, relaxed again in r²SCAN at the lower cutoff and with no new search, 55 formation energies moved by 0.13 eV, and 39 levels by 0.12 (root mean squares; both about 9% of that gap). Those of charged added O, of two holes and of two trapped electrons moved by up to 0.5. At the same structures, 16 r²SCAN levels differed in VASP by 0.04 eV, and 47 formation energies by 0.08 (root mean squares; 3 and 6% of that gap). From each method's conduction edge, 27 two-electron levels of added O, and of N, F or Cl in an O's place, lay on average 0.60 eV higher in r²SCAN than in the RPA with G₀W₀'s edge, and 0.42 higher in HSE06 (20 and 14% of G₀W₀'s gap). DD-PBE0's and HISS's differed from the RPA's by 2 and 4% of it (root mean squares)."}, "lab_check": {"levels": "No energy or level of this defect in an amorphous film was compared with a measurement, so those and their trends with composition are unchecked. In crystals, the enthalpies of making ZnF₂ and GaF₃ from their metals' oxides and F₂, with O₂ given off, were compared with measured ones, at 298 K and with r²SCAN's harmonic modes. HSE06's were 2.5% off (0.05 eV for each F; a root mean square), within our bar of 0.2 eV, r²SCAN's and DD-PBE0's 3%, and HISS's 6%. In crystalline In₂O₃ and ZnO, r²SCAN's search found no form that traps further electrons. That agrees with measured films of In₂O₃ and (Mg,Zn)O, in which F is a shallow donor, though most of their F gives no carrier. HSE06's gap of amorphous InGaZnO₄ is 21% under measured ones, and DD-PBE0's and HISS's are 8 to 9% over."}, "density_g/cm³": 5.67, "sites": "16 in 8 cells, each an O that was chosen at random, apart from its cell's others", "of_which_are_in_a_lower_form_of_their_cell,_to_which_the_defect_led,_and_needn't_be_typical": 1, "of_which_had_their_hops_searched,_and_so_could_settle_lower": 16, "mean_gap_eV": {"r²SCAN": 1.36, "HSE06": 2.5, "DD-PBE0": 3.48, "HISS": 3.41, "HSE06, relaxed": 2.55}, "sites_with_a_form_from_r²SCAN's_search,_by_charge": {"+1": 16, "−1": 16}, "sites_with_both_even_charges,_by_the_stablest_at_the_conduction_edge": {"r²SCAN": {"+1": 16}, "HSE06": {"+1": 16}, "DD-PBE0": {"+1": 11, "−1": 5}, "HISS": {"+1": 14, "−1": 2}, "HSE06, relaxed": {"+1": 13}}, "the level (+1/−1) from the conduction edge, in eV": {"sites": 13, "mean": {"r²SCAN": 0.74, "HSE06": 0.56, "DD-PBE0": 0.17, "HISS": 0.34, "HSE06, relaxed": 0.53}, "standard_deviation": {"r²SCAN": 0.25, "HSE06": 0.29, "DD-PBE0": 0.3, "HISS": 0.34, "HSE06, relaxed": 0.28}, "least": {"r²SCAN": 0.39, "HSE06": 0.15, "DD-PBE0": -0.25, "HISS": -0.1, "HSE06, relaxed": 0.12}, "most": {"r²SCAN": 1.18, "HSE06": 1.06, "DD-PBE0": 0.7, "HISS": 0.96, "HSE06, relaxed": 1.01}, "HSE06's_mean_by_the_metals": {"Ga2Zn": "0.68 at 4 sites", "InGaZn2": "0.50 at 3 sites"}, "note": "At 10 of the 13 the trap is shallow in r²SCAN, and a larger cell may not hold it."}, "the formation energy at charge +1, in eV": {"sites": 16, "mean": {"r²SCAN": -0.93, "HSE06": -0.69, "DD-PBE0": -0.28, "HISS": -0.33, "HSE06, relaxed": -0.66}, "standard_deviation": {"r²SCAN": 0.29, "HSE06": 0.3, "DD-PBE0": 0.3, "HISS": 0.31, "HSE06, relaxed": 0.29}, "least": {"r²SCAN": -1.39, "HSE06": -1.23, "DD-PBE0": -0.85, "HISS": -0.91, "HSE06, relaxed": -1.18}, "most": {"r²SCAN": -0.31, "HSE06": -0.05, "DD-PBE0": 0.36, "HISS": 0.34, "HSE06, relaxed": -0.03}, "HSE06's_mean_by_the_metals": {"In2Zn": "-0.70 at 3 sites", "InZn2": "-0.66 at 4 sites"}}, "the formation energy at charge −1, in eV": {"sites": 13, "mean": {"r²SCAN": 0.58, "HSE06": 0.45, "DD-PBE0": 0.07, "HISS": 0.36, "HSE06, relaxed": 0.41}, "standard_deviation": {"r²SCAN": 0.59, "HSE06": 0.67, "DD-PBE0": 0.69, "HISS": 0.76, "HSE06, relaxed": 0.67}, "least": {"r²SCAN": -0.23, "HSE06": -0.56, "DD-PBE0": -0.98, "HISS": -0.78, "HSE06, relaxed": -0.58}, "most": {"r²SCAN": 1.51, "HSE06": 1.45, "DD-PBE0": 1.11, "HISS": 1.53, "HSE06, relaxed": 1.4}, "note": "At 10 of the 13 the trap is shallow in r²SCAN, and a larger cell may not hold it."}, "the Fermi level at which the ion at charge +1 would take two electrons and part into a neutral vacancy and a distant ion, from the conduction edge, in eV": {"sites": 14, "mean": {"r²SCAN": 0.49, "HSE06": 0.3, "DD-PBE0": -0.1, "HISS": 0.03, "HSE06, relaxed": 0.27}, "standard_deviation": {"r²SCAN": 0.19, "HSE06": 0.22, "DD-PBE0": 0.22, "HISS": 0.24, "HSE06, relaxed": 0.22}, "least": {"r²SCAN": 0.1, "HSE06": -0.13, "DD-PBE0": -0.54, "HISS": -0.49, "HSE06, relaxed": -0.17}, "most": {"r²SCAN": 0.74, "HSE06": 0.6, "DD-PBE0": 0.2, "HISS": 0.34, "HSE06, relaxed": 0.57}, "HSE06's_mean_by_the_metals": {"Ga2Zn": "0.41 at 4 sites", "InGaZn2": "0.20 at 3 sites"}}, "the energy of filling the same site's vacancy from ½F₂, from charge 0 to +1, with electrons at the conduction edge, in eV": {"sites": 13, "mean": {"r²SCAN": -4.49, "HSE06": -4.1, "DD-PBE0": -3.77, "HISS": -4.2, "HSE06, relaxed": -4.07}, "standard_deviation": {"r²SCAN": 0.31, "HSE06": 0.35, "DD-PBE0": 0.35, "HISS": 0.37, "HSE06, relaxed": 0.35}, "least": {"r²SCAN": -5.01, "HSE06": -4.73, "DD-PBE0": -4.4, "HISS": -4.9, "HSE06, relaxed": -4.69}, "most": {"r²SCAN": -3.93, "HSE06": -3.53, "DD-PBE0": -3.2, "HISS": -3.59, "HSE06, relaxed": -3.49}, "HSE06's_mean_by_the_metals": {"Ga2Zn": "-4.36 at 3 sites", "InGaZn2": "-3.97 at 3 sites"}}, "the energy of filling the same site's vacancy from ½F₂, from charge +2 to +1, with electrons at the conduction edge, in eV": {"sites": 14, "mean": {"r²SCAN": -4.49, "HSE06": -4.54, "DD-PBE0": -5.03, "HISS": -5.25, "HSE06, relaxed": -4.56}, "standard_deviation": {"r²SCAN": 0.48, "HSE06": 0.53, "DD-PBE0": 0.54, "HISS": 0.59, "HSE06, relaxed": 0.52}, "least": {"HSE06": -5.25, "DD-PBE0": -5.79, "HISS": -6.2, "HSE06, relaxed": -5.25}, "most": {"r²SCAN": -3.7, "HSE06": -3.75, "DD-PBE0": -4.22, "HISS": -4.4, "HSE06, relaxed": -3.76}, "HSE06's_mean_by_the_metals": {"Ga2Zn": "-4.37 at 3 sites", "In2Zn2": "-5.02 at 3 sites", "InGaZn2": "-4.42 at 3 sites"}}}